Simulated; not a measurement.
{"formula": "Mg3IrSn3", "space_group": "P6_3/mmc", "property": "relaxed structure and formation energy", "method": {"name": "r²SCAN", "program": "dft", "known_error": "On alloys and other crystals with few anions or none in our tests, it missed measured formation enthalpies by 0.05 eV per atom and volumes by 1.5% on average. Its competing phases and elements may have used any of our builds. Put on one zero, their energies agreed within 0.13 meV per atom in nine of ten, but about one magnetic run in fifty ended in another state."}, "notes": ["A learned potential took the relaxation's first steps, and DFT finished it. No distortion of lower symmetry was looked for, except any that an order of spins or orbitals brings, so the crystal may be unstable against one.", "The values with spin–orbit coupling rest on a further run, with no atom moved. All the others leave it out.", "The hull is built from a list of measured and predicted phases of these elements, in the same method. Most of those were relaxed by a learned potential and then loosely by DFT, which in a few left the potential's cell as it was.", "In our tests the cohesive energies of 22 transition metals missed by 0.4 eV per atom on average, and a compound carries its elements' errors in proportion.", "The states at the Fermi level are averaged over about 0.1 eV.", "The formation energy is relative to hcp Mg, fcc Ir and grey Sn.", "Our list of phases has no other structure of this formula, so none was compared.", "r²SCAN puts grey tin, the reference for Sn, about 0.1 eV per atom too far below white tin, the metal (against the real difference in Mehl et al., arXiv:2010.07168). So a metal's formation energy can be about 0.1 eV too high for each Sn atom, as our fit to measured intermetallics also finds, with a wide scatter. That changes its energy above the hull only where elemental Sn is a competing phase."], "values": {"formation_energy_eV_per_atom": -0.22, "energy_above_hull_meV_per_atom": 94, "cohesive_energy_eV_per_atom": 3.37, "band_gap_eV": 0.0, "states_at_fermi_level_per_eV_per_atom": 0.25, "unenhanced_sommerfeld_coefficient_mJ_per_K2_per_mol_of_atoms": 0.58, "density_g_per_cm3": 6.91, "volume_Å3_per_atom": 21.32, "magnetic_order": "none", "formation_energy_with_spin_orbit_eV_per_atom": -0.214, "band_gap_with_spin_orbit_eV": 0.0, "states_at_fermi_level_with_spin_orbit_per_eV_per_atom": 0.26, "dimensions_of_bonding": 3, "is_polar": false, "nearest_neighbours_Å": {"Ir–Sn": 2.75, "Mg–Ir": 2.78}, "neighbours": {"Mg": "2 Ir at 2.78 Å, 4 Mg (2 at 2.85 and 2 at 2.86 Å) and 6 Sn (2 at 3.14 and 4 at 3.28 Å)", "Ir": "3 Sn at 2.75 Å and 6 Mg at 2.78 Å", "Sn": "1 Ir at 2.75 Å, 6 Mg (2 at 3.14 and 4 at 3.28 Å) and 4 Sn at 3.22 Å"}, "lowest_mixture_of_other_formulas": [{"formula": "Mg2IrSn", "space_group": "P6_3/mmc", "share_of_atoms": 0.571, "formation_energy_eV_per_atom": -0.452, "structure_is_from": "OQMD"}, {"formula": "Mg2Sn", "space_group": "Fm-3m", "share_of_atoms": 0.214, "formation_energy_eV_per_atom": -0.26, "structure_is_from": "the Materials Project"}, {"formula": "Sn", "share_of_atoms": 0.214}], "energy_above_that_mixture_meV_per_atom": 94}, "structure": {"cell": {"a": 8.781, "c": 4.471}, "sites": [["Mg", "6h", 0.5579, 0.1158, 0.25], ["Ir", "2c", "1/3", "2/3", 0.25], ["Sn", "6h", 0.1526, 0.3052, 0.25]], "relaxed_in": "r²SCAN", "before_relaxation": {"source": "a calculated one from the Alexandria database", "space_group": "P6_3/mmc", "cell": {"a": 8.802, "c": 4.537}, "sites": [["Mg", "6h", 0.5578, 0.1156, 0.25], ["Ir", "2c", "1/3", "2/3", 0.25], ["Sn", "6h", 0.1509, 0.3018, 0.25]]}}, "notes_on_the_results": {"notes": ["No lower state came from starting with parallel or opposed spins.", "Its electrons could fill whole bands, but these overlap the next by at least 1.85 eV."]}, "run_times": {"relaxation_and_ground_state": ["The learned potential PET-MAD, first guess at the structure, which DFT may not use (14 atoms): 11 s on 4 vCPUs (Intel Xeon).", "r²SCAN single point, 6 runs (14 atoms): from 9 s (128 k-points, light settings) to 23 s (128 k-points, spin-polarised, light settings) on 4 vCPUs (AMD EPYC), summing to 95 s.", "r²SCAN single point, 2 runs (28 atoms, spin-polarised, light settings): 8 s (4×4×4 k-mesh) and 20 s (64 k-points) on 16 vCPUs (AMD EPYC).", "r²SCAN relaxation (14 atoms, 225 k-points, 5 steps): 11 s on 16 vCPUs (Intel Xeon).", "r²SCAN single point with band energies (14 atoms, 225 k-points, bands at 98 k-points): 15 s on 16 vCPUs (AMD EPYC).", "r²SCAN single point with density of states (14 atoms, 112 k-points, 896-point k-mesh for the density of states): 9 s on 16 vCPUs (AMD EPYC).", "r²SCAN+SOC single point with density of states (14 atoms, 112 k-points, 896-point k-mesh for the density of states): 16 s on 16 vCPUs (AMD EPYC).", "Together these used 28 vCPU-minutes."]}}